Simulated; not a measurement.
{"formula": "Al4TiO8", "space_group": "C2/m", "property": "point defect", "of": {"defect": "interstitial Ti"}, "method": {"name": "DD-RSH-CAM supercell at one k-point, with the atoms held where r²SCAN left them after a search in PBEsol, and corrected for its size", "program": "VASP 6.6.1, with our DFT code for the band gap and the permittivities, and pydefect 0.10.1 for the correction", "known_error": "This sort of defect wasn't checked systematically, but donors' levels deeper than 0.1 eV were 0.4 eV from measured ones on average, and anion vacancies' 0.2 eV."}, "notes": ["Charges from +4 to 0 were calculated, in a supercell of 104 atoms whose images lie 11.0 Å apart. There, at one mean-value k-point, away from Γ, VASP relaxed 16 defect structures with PBEsol, and then, with r²SCAN, the best at each charge that the defect held. A relaxation stops, often at its first step in the second functional, once it is predicted to gain under 4 meV more in the first or 8 meV in the second, and that gain is counted. One that runs out of steps may have up to 50 meV left. The size correction (after Kumagai and Oba) uses a static permittivity of 8 to 43 by axis.", "VASP then ran DD-RSH-CAM on six of the defect's structures and on the perfect cell, with the atoms held. Those are the states that were stable in r²SCAN or might become so, with any other spin that lay lowest in PBEsol but that neither of the two could hold, and the hybrid hasn't tested any other charge. The valence-band top is the perfect cell's highest level, moved by r²SCAN's step from its k-point to the true top, and the gap of 6.2 eV is DD-RSH-CAM's by our DFT code. DD-RSH-CAM's share of exact exchange falls from 100% at short range to 29% at long range, which is the inverse of the crystal's electronic permittivity, and is half way between at 0.3 Å. Where a band edge is made of d levels whose shell isn't full, DD-RSH-CAM's gap can be far too wide: by 1 to 3 eV in the monoxides from MnO to NiO (Liu et al., 2020, J. Phys.: Condens. Matter 32, 015502). In our tests it is 0.7 eV too wide in TiO₂, whose shell is empty, and in LiCoO₂, whose cobalt has no moment, it is 6.5 eV where HSE06 gives 4.2.", "Only its likeliest places were calculated, so a lower one may have been missed.", "The remaining notes are on the crystal's structure and ground state.", "The gap in r²SCAN is typically 20 to 30% too narrow, by our tests."], "caution": "Some of these results are doubtful; see the notes after them.", "structure": {"cell": {"a": 11.724, "b": 2.935, "c": 9.248, "beta": 123.82}, "sites": [["Al", "4i", 0.238, 0, 0.6323], ["Al", "4i", 0.4631, 0, 0.2892], ["Ti", "2a", 0, 0, 0], ["O", "4i", 0.1047, 0, 0.6846], ["O", "4i", 0.1702, 0, 0.2259], ["O", "4i", 0.3564, 0, 0.5435], ["O", "4i", 0.439, 0, 0.0834]], "relaxed_in": "r²SCAN", "starting_structure": "a calculated one, made by putting other elements into a structure from the Materials Project or the Crystallography Open Database and relaxing it with the learned potential PET-OMat"}, "values": {"stable_charges": null, "transition_levels": null}, "ground_state": {"method": "r²SCAN", "program": "our DFT code", "energy_above_hull_meV_per_atom": 21, "magnetic_order": "none"}, "notes_on_the_results": {"notes": ["Its levels in DD-RSH-CAM aren't settled, since not every run finished soundly.", "Counting from the valence-band top, the study from r²SCAN's energies, in HSE06's gap of 4.2 eV, has (+4/+3) at 2.16 eV; (+3/+2) at 3.67 eV; (+2/+1) at 3.91 eV; (+1/0) not settled. That puts (+4/+3) 2.02 eV, (+3/+2) 0.51 eV and (+2/+1) 0.27 eV below HSE06's conduction-band bottom.", "These further numbers aren't settled. By DD-RSH-CAM's own states, at +4, +3, +2, +1 and 0, (+4/+3) lies 2.19 eV above the valence-band top, (+3/+1) lies 1.54 eV below the conduction-band bottom and (+1/0) lies 1.37 eV below the conduction-band bottom."]}, "run_times": {"this_property": ["Our DFT code, r²SCAN DFPT permittivity and Born charges with their ground state (13 atoms, 108 k-points, further k-points of its own for the field's response): 21 s on 4 vCPUs (Intel Xeon 6975P-C).", "Our DFT code, RPA@r²SCAN dielectric matrix at one q-point with its ground state (13 atoms, 5 k-points, 1,186 empty bands, 150 eV screening cutoff): 17 s on 16 vCPUs (AMD EPYC).", "Our DFT code, DD-RSH-CAM single point (13 atoms, 108 k-points): 50 s on 16 vCPUs (AMD EPYC).", "Our DFT code, DD-RSH-CAM's screened stand-in single point with band energies (13 atoms, 108 k-points, bands at 3 k-points): 68 s on 16 vCPUs (AMD EPYC).", "Our DFT code, r²SCAN single point (13 atoms, 80 k-points): 6 s on 4 vCPUs (Intel Xeon 6975P-C).", "Our DFT code, HSE06 single point with band energies (13 atoms, 108 k-points, bands at 3 k-points): 63 s on 16 vCPUs (AMD EPYC).", "Our DFT code, r²SCAN single point with band energies (13 atoms, 144 k-points, bands at 4 k-points): 9 s on 4 vCPUs (AMD EPYC).", "Our DFT code, r²SCAN DFPT Γ-point phonons, permittivity and Born charges with their ground state (13 atoms, 108 k-points, further k-points of its own for the field's response): 40 s on 4 vCPUs (Intel Xeon 6975P-C).", "pydefect, finite-size charge corrections, 21 runs: 2 to 5 s each on 4 vCPUs, summing to 59 s.", "Its runs, timed or not, include those on the perfect crystal, and the semilocal search for the defect's structures."]}}